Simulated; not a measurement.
{"formula": "ScPd3In2", "space_group": "P-3m1", "property": "optical response and colour of a metal", "method": {"name": "r²SCAN", "program": "dft", "known_error": "In our tests on 21 metals, its reflectance near 633 nm missed the measured one by 4 percentage points in the median, but by 19 to 28 in copper, TiN and AuAl₂, and in an earlier test by 38 in VN."}, "notes": ["The spectrum is that of independent particles, without local fields or spin–orbit coupling. The free electrons' damping isn't calculated, but taken as 0.1 eV. The transitions between bands are smeared by 0.1 eV, and their lifetimes, which would smooth peaks and dips, are left out.", "A reflectance is a flat surface's at normal incidence, and the colour is that of its mirror reflection in daylight. They and ε are means over polarisations. The film is free-standing and has that mean ε, and the sunlight is AM1.5G. The sphere is far smaller than the wavelength, and a value for a range is a mean over photon energy. The dip is the lowest clear local minimum from 390 to 750 nm, and its place is only rough.", "The lowest plasmon is taken as the first energy at which ε₁ rises through zero with an ε₂ under 2, or under 5 if that zero is sharp. The strongest peak of energy loss can lie far higher. Over 8 eV ε₁ often grazes zero, so the plasmon can be many eV wide, and another zero could have counted. Its energy hasn't been tested against measurement."], "values": {"unscreened_plasma_energy_of_free_electrons_eV": 5.08, "least_unscreened_plasma_energy_over_polarisations_eV": 4.5, "polarisation_of_plasmon_and_onset": "across c", "lowest_plasmon_eV": 11.98, "interband_onset_eV": null, "reflectance_percent": {"450 nm": 40, "550 nm": 45, "633 nm": 47, "650 nm": 50}, "permittivity_at_633_nm": {"ε1": -2.6, "ε2": 9.4}, "dip_in_reflectance": {"wavelength_nm": 490, "reflectance_percent": 40}, "interband_ε2": {"0.5 eV": 83, "0.75 eV": 36, "1 eV": 27, "1.25 eV": 17, "1.5 eV": 12, "2 eV": 9.4, "3 eV": 11, "5 eV": 8.5}, "plasmonic_quality_−ε1/ε2_at_633_nm": 0.27, "colour_CIELAB": {"L*": 72, "a*": 2, "b*": 5, "C*": 5}, "sunlight_absorbed_by_an_opaque_piece_percent": 39, "daylight_through_a_10_nm_film_percent": 41, "width_of_hyperbolic_range_eV": 0.0, "absorption_of_a_small_sphere_in_water_um2_per_um3": {"400 to 700 nm": 22, "700 to 1350 nm": 6.6}, "mean_interband_ε2_from_800_to_2500_nm": 30}, "structure": {"cell": {"a": 4.624, "c": 11.298}, "sites": [["Sc", "2d", "1/3", "2/3", 0.1659], ["Pd", "2c", 0, 0, 0.2528], ["Pd", "2d", "1/3", "2/3", 0.4168], ["Pd", "2d", "1/3", "2/3", 0.9164], ["In", "1a", 0, 0, 0], ["In", "1b", 0, 0, 0.5], ["In", "2d", "1/3", "2/3", 0.6703]], "relaxed_in": "r²SCAN", "starting_structure": "a calculated one from the Alexandria database"}, "ground_state": {"method": "r²SCAN", "program": "dft", "energy_above_hull_meV_per_atom": 4, "magnetic_order": "none"}, "notes_on_the_results": {"notes": ["The free electrons' plasma energy is 5.08 eV (5.3 across c and 4.5 along c). The plasmon is given for light polarised across c, where the crystal conducts best. That polarisation's ε₁ first rises through zero at 2.06 eV, but with an ε₂ of 9.0 that is too damped to count as a plasmon. The lowest zero that is sharp, or has little loss, is the plasmon at 11.98 eV.", "Up to 8 eV, the mean ε₂ of the transitions between bands has a local peak of 12 at 3.3 eV. For light polarised across c, the ε₂ of the transitions between bands is already over 1 at 0.3 eV, the lowest energy that is looked at, so no onset is given. A clear window, in which it stays under 1 just above the plasmon, is looked for only where the plasmon lies under 5 eV.", "At 633 nm, by axis, ε is −1.6 + 8.1i across c and −4.5 + 12i along c. Depending on the polarisation, it reflects 43% across c and 55% along c, a contrast of 11 points by the unrounded values.", "The absorption of a small sphere of it in water has no strong, clear peak between 0.5 and 5 eV, but rises to 55 μm² per μm³ by 5 eV. The sphere's plasmon needs ε₁ near −3.5 and a small ε₂.", "From 2.07 eV to 2.50 eV, ε₁ is negative for one polarisation and positive for another, and that is the widest of several such stretches. But to count as hyperbolic it has to be larger in size than ε₂ in both, and no such range is 0.05 eV wide. Within that stretch it comes nearest at 2.43 eV, where ε is 1.9 + 11i across c and −1.4 + 7.4i along c."]}, "run_times": {"this_property": ["r²SCAN single point with independent-particle optics (12 atoms, 400 k-points, 196 bands, k·p interpolation between the k-points): 2.9 min on 4 vCPUs (AMD EPYC)."]}}